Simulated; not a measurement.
{"formula": "SrSbF7", "space_group": "P-1", "property": "Mössbauer parameters", "of": {"nucleus": "121Sb"}, "method": {"name": "r²SCAN", "program": "dft", "known_error": "In our tests its isomer shifts missed 16 measured ones by 0.5 mm/s on average, and its quadrupole couplings missed 83 measured ones of various elements, three of them Sb's, by 10% in the median."}, "notes": ["The parameters are for atoms at rest. Velocities are for the γ ray of 37.13 keV. The coupling is eQVzz, for the ground level's tabulated quadrupole moment Q of −543 mb (Stone, IAEA, INDC(NDS)-0833, 2021).", "The isomer shift is against InSb, from the density at the nucleus by a straight line that is fitted to the measured shifts of 16 sites. In our tests that line put InSb itself at +0.47 mm/s, and not at zero. How well it ranks similar crystals hasn't been tested.", "Spin–orbit coupling is left out, which can move the gradients at and beside Sb. In our tests it moved some heavy elements' by next to nothing, and Bi's in Bi₂Se₃ by over half.", "The remaining notes are on the crystal's structure and ground state.", "The gap of a halide in r²SCAN is typically 25 to 35% too narrow, by our tests."], "caution": "The crystal's structure or ground state is in some doubt; see the notes after the results.", "values": {"sites": {"Sb": {"isomer_shift_mm_per_s": 10.15, "quadrupole_coupling_mm_per_s": 2.52, "Vzz_1e21_V_per_m2": -5.76, "asymmetry": 0.16, "Vzz_axis": "towards a neighbouring F"}}}, "structure": {"cell": {"a": 4.716, "b": 7.368, "c": 8.068, "alpha": 104.03, "beta": 83.98, "gamma": 98.64}, "sites": [["Sr", "2i", 0.2423, 0.3234, 0.3459], ["Sb", "2i", 0.3296, 0.1828, 0.8203], ["F", "2i", 0.0947, -0.0506, 0.8206], ["F", "2i", 0.1923, 0.1822, 0.6064], ["F", "2i", 0.0365, 0.3173, 0.9388], ["F", "2i", 0.2547, 0.6005, 0.5808], ["F", "2i", 0.4266, 0.5914, 0.1969], ["F", "2i", 0.5377, 0.8074, 0.9631], ["F", "2i", 0.6191, 1.0373, 0.705]], "relaxed_in": "r²SCAN", "starting_structure": "a guess, made by putting other elements into another crystal's structure, and relaxing or resizing it with learned potentials"}, "ground_state": {"method": "r²SCAN", "program": "dft", "energy_above_hull_meV_per_atom": 0, "magnetic_order": "none"}, "notes_on_the_results": {"notes": ["By Löwdin's projections, Sb's valence shell holds 0.86 s and 1.45 p electrons, of which the p orbital along the axis of Vzz holds 0.48 electrons, and the two across it 0.48 each on average. These counts move charge from anions to cations, so they compare only between sites with like neighbours, and to about 0.03 electron. In our tests an imbalance of under 0.2 electron followed the gradient poorly. In a few test crystals an s electron was worth about −19 mm/s of shift, and a p electron +1.", "The remaining notes are on the crystal's structure and ground state.", "The crystal's relaxation moved far from the starting structure."]}, "run_times": {"this_property": ["r²SCAN single point with electric field gradients (18 atoms, 150 k-points): 11 s on 16 vCPUs (AMD EPYC).", "r²SCAN single point (18 atoms, 150 k-points): 15 s on 16 vCPUs (AMD EPYC).", "Together these used 6.9 vCPU-minutes."]}}